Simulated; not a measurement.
{"formula": "CdIn2O4", "space_group": "Fd-3m", "property": "electronic permittivity and Born charges", "method": {"name": "HSE06 perturbation theory, with the ions held, on the structure from r²SCAN", "program": "dft", "known_error": "In our tests of HSE06 on 19 crystals without moments, the electronic permittivity was typically 2% from the measured one, and at worst 35% too low."}, "notes": ["The indices and the reflectance, at normal incidence, hold well below the gap and above the vibrations, and the polarisability is by Clausius and Mossotti's relation.", "Tensors have x along a and y in the plane of a and b, and a Born tensor is that of the atom at its site's listed position, with a row for each direction of the field.", "The structure's stability wasn't tested in HSE06.", "The remaining notes are on the crystal's structure and ground state.", "The gap of an oxide of Zn, Cd, In or tetravalent Sn in r²SCAN is often half the real one."], "values": {"electronic_permittivity": 4.01, "refractive_index": 2.0, "principal_refractive_indices": [2.001, 2.001, 2.001], "birefringence": 0.0, "reflectance_below_the_gap": 0.111, "electronic_polarisability_Å3_per_formula_unit": 11.6, "electronic_permittivity_tensor": [[4.01, 0, 0], [0, 4.01, 0], [0, 0, 4.01]], "born_charges_e": [{"site": "Cd", "mean": 2.45}, {"site": "In", "mean": 3.16, "tensor": [[3.16, 0.31, 0.31], [0.31, 3.16, 0.31], [0.31, 0.31, 3.16]]}, {"site": "O", "mean": -2.2, "tensor": [[-2.2, -0.15, -0.15], [-0.15, -2.2, -0.15], [-0.15, -0.15, -2.2]]}]}, "structure": {"origin_choice": 2, "cell": {"a": 9.201}, "sites": [["Cd", "8a", 0.125, 0.125, 0.125], ["In", "16d", 0.5, 0.5, 0.5], ["O", "32e", 0.2631, 0.2631, 0.2631]], "relaxed_in": "r²SCAN", "starting_structure": "a measured one from the Crystallography Open Database"}, "ground_state": {"method": "r²SCAN", "program": "dft", "energy_above_hull_meV_per_atom": 0, "magnetic_order": "none"}, "run_times": {"this_property": ["HSE06 single point (14 atoms, 3×3×3 k-mesh): 11 s on 16 vCPUs (AMD EPYC).", "HSE06 DFPT permittivity and Born charges with their ground state (14 atoms, 3×3×3 k-mesh, further k-points of its own for the field's response): 48 s on 16 vCPUs (AMD EPYC).", "Together these used 16 vCPU-minutes."]}}